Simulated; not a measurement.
{"formula": "Ba7In2Se6F8", "space_group": "C2/m", "property": "phonon spectrum", "method": {"name": "harmonic phonons by finite displacements in r²SCAN", "program": "Our DFT code for the forces and phonopy 4.13 for the interpolation, with our own scripts for the force constants and sums", "known_error": "In our tests of r²SCAN, 11 of 136 crystals with a measured structure had an imaginary mode, and in 7 crystals whose lowest mode was at 20i to 73i cm⁻¹, VASP's lay within 9 cm⁻¹ of it."}, "notes": ["The force constants are from frozen waves at 6 distinct wavevectors, on a superlattice that is at least 8 Å across.", "The LO–TO splitting is from Born charges and ε∞ found by perturbation theory in our DFT code with r²SCAN.", "The optical frequencies at Γ are without the shift of the longitudinal modes.", "The zone's boundary is listed only where a wave doubles the cell.", "The dispersion's lines are in the reciprocal axes of the conventional cell, and run from Γ up to the wave that doubles the primitive cell. A point with * is interpolated, which is least sure for the lowest branches, and can make a real mode imaginary. At ζ = 0 the longitudinal modes have their shift for that direction. On a superlattice under 10 Å across, a low mode with * can be off by half or more, as one was in our test of HfVGe.", "A negative frequency is an imaginary one.", "Wavevectors q are in the reciprocal axes of the conventional cell.", "The remaining notes are on the crystal's structure and ground state.", "The gap in r²SCAN is typically 20 to 30% too narrow, by our tests."], "caution": "Some of these results are doubtful; see the notes after them.", "structure": {"cell": {"a": 24.162, "b": 4.412, "c": 10.941, "beta": 106.85}, "sites": [["Ba", "2a", 0, 0, 0], ["Ba", "4i", 0.1721, 0, 0.24], ["Ba", "4i", 0.3654, 0, 0.0988], ["Ba", "4i", 0.4578, 0, 0.6457], ["In", "4i", 0.1716, 0, 0.624], ["Se", "4i", 0.0674, 0, 0.6336], ["Se", "4i", 0.2383, 0, 0.8496], ["Se", "4i", 0.3113, 0, 0.4994], ["F", "4i", 0.064, 0, 0.2604], ["F", "4i", 0.113, 0, 0.9968], ["F", "4i", 0.3835, 0, 0.836], ["F", "4i", 0.4766, 0, 0.1203]], "relaxed_in": "r²SCAN", "starting_structure": "a measured one from the Crystallography Open Database"}, "values": {"has_imaginary_modes": true, "most_imaginary_frequency_cm-1": -38, "most_imaginary_at": "q = (1/2, 1/2, 1/2)", "highest_frequency_cm-1": 327, "optical_frequencies_at_gamma_cm-1": [38, 41, 46, 48, 52, 53, 56, 56, 56, 62, 65, 66, 67, 67, 68, 71, 77, 78, 80, 80, 84, 85, 87, 89, 92, 94, 95, 96, 100, 104, 109, 119, 121, 130, 143, 154, 158, 163, 163, 168, 170, 170, 179, 186, 190, 196, 202, 202, 210, 220, 227, 228, 228, 232, 238, 240, 251, 264, 265, 272, 275, 282, 285, 306, 307, 311], "highest_longitudinal_frequency_at_gamma_cm-1": 315, "frequencies_at_zone_boundary_cm-1": {"q = (1/2, 1/2, 1/2)": [-38, -23, 52, 54, 55, 59, 62, 66, 68, 70, 71, 74, 74, 76, 77, 79, 80, 82, 85, 85, 87, 91, 94, 101, 103, 104, 105, 106, 109, 109, 116, 120, 121, 124, 125, 126, 131, 132, 140, 144, 154, 167, 168, 176, 179, 180, 181, 182, 182, 196, 198, 203, 206, 209, 216, 227, 227, 228, 229, 236, 237, 237, 275, 314, 314, 318, 320, 321, 327], "q = (1/2, 1/2, 0)": [-35, -29, 52, 55, 57, 59, 62, 65, 66, 68, 71, 72, 74, 75, 76, 79, 81, 82, 86, 88, 91, 91, 93, 95, 103, 104, 104, 107, 108, 111, 119, 120, 123, 123, 125, 125, 130, 132, 139, 142, 155, 167, 167, 174, 180, 181, 181, 182, 182, 196, 198, 203, 204, 212, 214, 226, 228, 228, 231, 233, 237, 237, 276, 314, 315, 318, 320, 322, 326], "q = (0, 0, 1/2)": [24, 27, 27, 33, 39, 42, 50, 53, 53, 54, 54, 55, 56, 62, 65, 66, 67, 68, 71, 78, 79, 80, 82, 84, 84, 87, 89, 92, 95, 101, 104, 104, 110, 112, 118, 119, 131, 145, 153, 158, 164, 165, 170, 172, 173, 178, 186, 190, 196, 202, 211, 213, 223, 227, 228, 229, 236, 237, 241, 258, 264, 272, 274, 282, 285, 293, 306, 307, 311], "q = (1, 0, 0)": [25, 25, 27, 29, 42, 44, 50, 51, 52, 55, 56, 57, 59, 64, 65, 66, 66, 68, 74, 75, 75, 78, 81, 81, 82, 82, 90, 92, 94, 97, 99, 104, 110, 110, 120, 123, 134, 146, 151, 158, 164, 166, 166, 170, 171, 179, 186, 190, 197, 202, 212, 212, 224, 227, 228, 235, 239, 242, 248, 262, 265, 266, 272, 283, 285, 287, 306, 307, 311], "q = (1, 0, 1/2)": [30, 33, 34, 38, 40, 40, 45, 47, 49, 52, 56, 56, 61, 63, 67, 68, 68, 70, 76, 76, 77, 77, 78, 80, 82, 83, 88, 91, 95, 97, 105, 105, 107, 113, 124, 126, 130, 141, 155, 158, 164, 167, 169, 170, 171, 178, 186, 190, 202, 203, 205, 217, 222, 227, 228, 229, 233, 241, 249, 256, 262, 274, 277, 282, 285, 285, 306, 307, 311]}, "dispersion_cm-1": {"(ζ, 0, 0)": {"ζ = 0": [0, 0, 0, 38, 41, 46, 48, 51, 53, 55, 56, 57, 63, 65, 66, 67, 67, 69, 71, 77, 79, 80, 80, 84, 85, 87, 90, 92, 94, 95, 100, 104, 106, 109, 119, 121, 136, 143, 154, 158, 163, 165, 169, 170, 170, 179, 186, 190, 198, 202, 210, 213, 227, 228, 228, 232, 238, 240, 248, 260, 264, 271, 272, 283, 285, 286, 306, 307, 311], "ζ = 1/2*": [13, 14, 25, 35, 39, 42, 50, 51, 54, 56, 56, 59, 62, 62, 65, 66, 67, 71, 71, 74, 78, 79, 80, 83, 84, 84, 90, 91, 94, 97, 100, 104, 107, 112, 118, 122, 136, 144, 153, 158, 164, 165, 168, 170, 171, 179, 186, 190, 197, 202, 211, 212, 226, 227, 228, 234, 239, 241, 248, 261, 265, 268, 272, 283, 285, 286, 306, 307, 311], "ζ = 1": [25, 25, 27, 29, 42, 44, 50, 51, 52, 55, 56, 57, 59, 64, 65, 66, 66, 68, 74, 75, 75, 78, 81, 81, 82, 82, 90, 92, 94, 97, 99, 104, 110, 110, 120, 123, 134, 146, 151, 158, 164, 166, 166, 170, 171, 179, 186, 190, 197, 202, 212, 212, 224, 227, 228, 235, 239, 242, 248, 262, 265, 266, 272, 283, 285, 287, 306, 307, 311]}, "(0, ζ, 0)": {"ζ = 0": [0, 0, 0, 38, 41, 46, 48, 52, 53, 55, 56, 56, 62, 65, 67, 67, 67, 68, 71, 77, 78, 80, 80, 84, 87, 89, 92, 94, 95, 96, 96, 100, 104, 109, 119, 121, 130, 143, 154, 163, 163, 168, 168, 170, 170, 179, 186, 196, 202, 202, 203, 210, 220, 227, 228, 232, 238, 240, 251, 264, 265, 272, 273, 275, 283, 285, 306, 311, 315], "ζ = 1/2*": [-35, -29, 52, 54, 57, 58, 63, 65, 67, 68, 71, 72, 72, 76, 77, 79, 80, 85, 85, 89, 90, 92, 93, 96, 103, 104, 104, 107, 108, 111, 119, 120, 122, 124, 124, 126, 130, 132, 139, 142, 155, 167, 168, 174, 180, 180, 181, 182, 182, 196, 198, 203, 204, 212, 214, 227, 227, 228, 231, 233, 237, 237, 276, 313, 315, 318, 320, 322, 326], "ζ = 1": [25, 25, 27, 29, 42, 44, 50, 51, 52, 55, 56, 57, 59, 64, 65, 66, 66, 68, 74, 75, 75, 78, 81, 81, 82, 82, 90, 92, 94, 97, 99, 104, 110, 110, 120, 123, 134, 146, 151, 158, 164, 166, 166, 170, 171, 179, 186, 190, 197, 202, 212, 212, 224, 227, 228, 235, 239, 242, 248, 262, 265, 266, 272, 283, 285, 287, 306, 307, 311]}, "(0, 0, ζ)": {"ζ = 0": [0, 0, 0, 40, 41, 46, 48, 51, 53, 55, 56, 57, 62, 65, 66, 67, 67, 71, 76, 78, 79, 80, 83, 84, 85, 87, 90, 92, 94, 95, 100, 104, 106, 109, 119, 121, 131, 143, 158, 160, 163, 163, 170, 170, 171, 179, 186, 190, 196, 202, 210, 220, 220, 227, 228, 228, 234, 238, 240, 261, 264, 272, 275, 283, 285, 292, 306, 307, 311], "ζ = 1/4*": [12, 15, 26, 35, 41, 42, 47, 51, 52, 54, 56, 57, 62, 64, 65, 66, 68, 71, 75, 78, 79, 82, 82, 83, 85, 85, 89, 92, 95, 98, 99, 107, 107, 111, 118, 120, 131, 144, 156, 158, 163, 165, 170, 171, 172, 179, 186, 190, 196, 202, 210, 217, 221, 227, 228, 229, 234, 239, 241, 259, 265, 272, 275, 282, 285, 293, 306, 307, 311], "ζ = 1/2": [24, 27, 27, 33, 39, 42, 50, 53, 53, 54, 54, 55, 56, 62, 65, 66, 67, 68, 71, 78, 79, 80, 82, 84, 84, 87, 89, 92, 95, 101, 104, 104, 110, 112, 118, 119, 131, 145, 153, 158, 164, 165, 170, 172, 173, 178, 186, 190, 196, 202, 211, 213, 223, 227, 228, 229, 236, 237, 241, 258, 264, 272, 274, 282, 285, 293, 306, 307, 311]}}, "density_of_states": {"bin_width_cm-1": 20, "percent_of_modes": [1, 3, 8, 14, 11, 10, 7, 4, 7, 6, 6, 7, 3, 3, 2, 6, 1], "percent_imaginary": 1.2}, "mean_frequency_cm-1": null, "zero_point_energy_meV_per_atom": null, "vibrational_entropy_J_per_K_mol_atoms": null, "isochoric_heat_capacity_J_per_K_mol_atoms": null}, "ground_state": {"method": "r²SCAN", "program": "our DFT code", "energy_above_hull_meV_per_atom": 0, "magnetic_order": "none"}, "notes_on_the_results": {"notes": ["There are imaginary modes at 2 of the 6 wavevectors that were calculated. The lowest calculated mode is 38i cm⁻¹ at q = (1/2, 1/2, 1/2). It has 61% of its kinetic energy on Ba and 35% on F. F moves furthest. So the crystal would distort at 0 K, unless zero-point motion prevents it. Heat can make such a structure stable, which harmonic phonons can't show.", "The sums over the modes don't count as values, since they need every mode to be real. With every imaginary mode, which is 1.2% of all, taken as a real one of the same size, the sums over the zone give a mean frequency of 146 cm⁻¹, a zero-point energy of 27.1 meV per atom, and at 298 K an entropy of 39.0 and a heat capacity of 23.7 J/(K·mol of atoms)."]}, "run_times": {"this_property": ["Our DFT code, r²SCAN single point, 193 runs: from 21 s (23 atoms, 80 k-points) to 1.9 min (46 atoms, 40 k-points) on 16 vCPUs, summing to 3.2 h.", "Our DFT code, r²SCAN DFPT permittivity and Born charges with their ground state (23 atoms, 36 k-points, further k-points of its own for the field's response): 2.9 min on 16 vCPUs (AMD EPYC).", "phonopy, phonon spectrum and thermal properties from given force constants (23 atoms): 8 s on 4 vCPUs (AMD EPYC).", "phonopy, phonon density of states from given force constants (23 atoms): 4 s on 4 vCPUs (AMD EPYC).", "phonopy, phonon dispersion from given force constants (23 atoms): 2 s on 4 vCPUs (AMD EPYC).", "Together these used 52 vCPU-hours."]}}